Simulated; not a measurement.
{"material": "amorphous Mg₀.₆Al₀.₄O₁.₂ on InGaP₂", "family": "amorphous insulators on silicon, germanium and other cubic channels", "design": {"channel": "InGaP2", "host": "Mg", "guest": "Al", "share": 0.4, "nitrogen": 0}, "what": "band alignment of amorphous Mg₀.₆Al₀.₄O₁.₂ and InGaP₂(001), as the mean of 10 stacks", "method": "A stack is periodic, with two abrupt interfaces on InGaP₂(001), and has no native oxide, interlayer, hydrogen or fixed charge. Both of the channel's faces end in Ga and In. The insulator has just enough extra anions to take the electrons of the faces' cut bonds. The channel is an unstrained, ordered cell of eight atoms, and not a random alloy. The insulator was melted and quenched between the faces by the learned potential PET-MAD, with every mass set to 25 u, under restraints that keep the channel whole, its back bonds free of anions, the anions apart and the film unpolarised. Then r²SCAN relaxed it for up to about eight steps at one k-point, with the channel's inner planes held, and lined up the two sides by the potentials at their atoms. The insulator's edges are medians over 6 cells of the glass alone, which PET-MAD quenched and r²SCAN relaxed. They are from PBE0 with 1/ε∞ of exact exchange, in one snapshot of PET-MAD's zero-point and 300 K vibrations. The channel's edges are HSE06's at r²SCAN's lattice, with the valence edge raised as spin–orbit coupling raises r²SCAN's. The code is our DFT code, but for the channel's lattice and spin–orbit shift and the glass's ε∞, which are VASP's. The optical permittivity is from r²SCAN in VASP.", "check_against_measurements": {"summary": "This method failed its check, against internal photoemission from one group on 12 channels and photoemission from seven groups on silicon. Between channels, a change in the insulator's conduction edge over the channel's valence edge was 0.68 eV off (root mean square), where 0.5 was allowed and predicting no change gives 0.70. A change of insulator was 0.69 eV off for electrons, against 0.64, and 0.87 for holes, against 0.92. Without silica, both were about twice as far off as predicting no change. Against internal photoemission, the conduction edges of insulators other than silica lay 0.5 eV too low on silicon, on average, and 0.5 eV too high on germanium. Barriers for holes were 0.7 eV too high on average, and Al₂O₃'s and HfO₂'s on silicon 0.9 to 2.3 eV too high. Nine of the alloy channels weren't compared, SiGe among them. The channel's gap, which the barrier for electrons subtracts, is unchecked, as are the density, the permittivity and the bonds.", "properties": {}}, "caveats": ["The potential feels no long-range field, and it sets where the ions near the interface end up, and so the interface's dipole. Melting eight pairs again in r²SCAN moved their mean barriers by up to 0.7 eV, and the standard errors leave that out.", "A stack has a gap if r²SCAN gives it over 0.3 eV at its one k-point. The others are averaged in, and the mean is unsound if they are the majority.", "By our own rule, a cell is partly crystallised if its cations' strongest Bragg peak is over half a perfect crystal's. Glassy ones have 0.15 to 0.4 of it, and some lie between.", "The hybrid's gaps of these glasses can miss those of real films by about 2 eV either way. Silica's is 9.9 eV against a measured 8.9 (Afanas'ev and Stesmans, 2000)."], "percent_of_stacks_with_a_gap": 100.0, "channel_gap_ev": 1.741, "values": {"electron_barrier_ev": 1.667, "hole_barrier_ev": 2.991, "insulator_gap_ev": 6.399, "density_g_cm3": 2.823, "optical_permittivity": 2.707}, "standard_errors_of_sampling": {"electron_barrier_ev": 0.128, "hole_barrier_ev": 0.153, "insulator_gap_ev": 0.098, "density_g_cm3": 0.026, "optical_permittivity": 0.017}, "standard_deviation_between_stacks_ev": 0.386, "with_the_glass_edges_from": {"r2scan": {"electron_barrier_ev": 0.921, "hole_barrier_ev": 1.073}, "hse06": {"electron_barrier_ev": 1.113, "hole_barrier_ev": 1.912}, "dielectric_dependent_pbe0_at_rest": {"electron_barrier_ev": 1.774, "hole_barrier_ev": 3.159}}, "partly_crystallised_but_counted_with_the_rest": {"stacks": "0 of 10", "cells_of_the_glass": "0 of 6"}, "definitions": "The barrier for holes is the channel's valence edge less the insulator's, and that for electrons is the insulator's conduction edge less the channel's. By our own rule, the glass's valence edge passes over one filled level for every 20 anions, which in oxides usually puts it 0.2 to 0.7 eV under the highest, and with nitrogen can put it further. Its conduction edge passes over up to as many empty levels that are spread over fewer than ten atoms.", "run_times": ["r²SCAN and HSE06 on the channel's crystal in our DFT code (8 atoms): 85 s on 16 vCPUs (Intel Xeon).", "melt, quench and vibrations of the glass with PET-MAD, 6 runs (132 atoms): 1,480 to 3,333 s each on 4 vCPUs (AMD EPYC, Intel Xeon).", "r²SCAN relaxation of the glass in our DFT code, 6 runs (132 atoms): 103 to 296 s each on 16 vCPUs (AMD EPYC).", "levels of the glass in our DFT code, once with HSE06 and twice with dielectric-dependent PBE0, 6 runs (132 atoms): 271 to 443 s each on 16 vCPUs (AMD EPYC).", "melt and quench of the insulator on the channel with PET-MAD, 10 runs (265 atoms): 565 to 5,473 s each on 16 vCPUs (AMD EPYC, Intel Xeon).", "r²SCAN relaxation of the stack in our DFT code, 10 runs (265 atoms): 177 to 570 s each on 16 vCPUs (AMD EPYC, Intel Xeon)."]}